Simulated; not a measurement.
{"formula": "Al8Ge", "space_group": "I4/mmm", "property": "surface energy and work function", "of": {"face": "(1 1 0)", "terminations": ["3 Al, with 3 Al at 1.97 Å beneath it as cut", "Al2Ge, with 3 Al at 2.02 Å beneath it as cut"]}, "method": {"name": "r²SCAN on a slab", "program": "dft", "known_error": "In our r²SCAN tests, work functions were 0.2 eV too low on average and up to 0.7 (37 faces of 16 crystals), and five elements' mean surface energies within 21% of measurement; compounds' are untested."}, "notes": ["The surface stress is rough: in our test on one face of a metal, it went from 0.8 to 1.9 N/m with the mesh and the thickness.", "The cut breaks 33.1 Al–Al (2.81 to 2.86 Å) and 16.6 Al–Ge (2.84 to 2.85 Å) bonds per nm², for the two new faces together.", "The slab's two sides differ, so its energy and stress are their means, and any pair of numbers is in the order of the terminations.", "The slab is bare and stoichiometric. A learned potential (PET-OMat) chose its cut and starting positions, from which r²SCAN relaxed it, with its middle held. A reconstruction may have been missed, and no other thickness was tried."], "structure": {"cell": {"a": 8.491, "c": 4.024}, "sites": [["Al", "8h", 0.3313, 0.3313, 0], ["Al", "8i", 0.335, 0, 0], ["Ge", "2a", 0, 0, 0]], "relaxed_in": "r²SCAN", "starting_structure": "a calculated one from the Alexandria database", "slab": {"atoms": 27, "thickness_A": 18.0, "surface_cell": {"a": 4.02, "b": 6.33, "gamma": 71.5}}}, "values": {"mean_surface_energy_J_per_m2": 0.91, "work_function_eV": [4.37, 4.37], "mean_tensile_surface_stress_averaged_over_directions_N_per_m": 2.1, "outer_atoms_move_out_from_slab_middle_A": [{"Al": 0.06}, {"Al": 0.03, "Ge": 0.04}]}, "ground_state": {"method": "r²SCAN", "program": "dft", "energy_above_hull_meV_per_atom": 68, "magnetic_order": "none"}, "notes_on_the_results": {"notes": ["Another cut of this face gives 0.94 J/m²."]}, "run_times": {"this_property": ["The learned potential PET-OMat, first guess at the structure, which DFT may not use (9 atoms): 9 s on 4 vCPUs (Intel Xeon).", "The learned potential PET-OMat, screening and relaxations of candidate slabs, 3 runs (at most 112 atoms): from 68 s (1 face) to 5.4 min (13 faces) on 16 vCPUs (AMD EPYC), summing to 8.2 min.", "r²SCAN relaxation in a fixed cell, 4 runs (cell with vacuum): from 19 s (45 atoms, 25 k-points, 4 steps) to 45 s (54 atoms, 20 k-points, 5 steps) on 16 vCPUs (AMD EPYC), summing to 2.3 min.", "r²SCAN relaxation in a fixed cell, 2 runs (27 atoms, cell with vacuum, 4 steps): 37 s (45 k-points) and 2.4 min (81 k-points) on 4 vCPUs.", "r²SCAN single point, 6 runs: from 32 s (9 atoms, 1,372 k-points) to 2.2 min (45 atoms, 49 k-points, cell with vacuum) on 4 vCPUs, summing to 8.4 min.", "r²SCAN single point, 6 runs: from 23 s (18 atoms, 770 k-points) to 64 s (54 atoms, 56 k-points, cell with vacuum) on 16 vCPUs (AMD EPYC), summing to 4.3 min.", "Together these used 4.7 vCPU-hours.", "These runs were for 6 cuts of its faces together."]}}